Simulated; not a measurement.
{"formula": "CuPdPt2O6", "space_group": "Cmmm", "property": "electric field gradients and quadrupole couplings", "method": {"name": "r²SCAN+U (U = 3 eV on Cu)", "program": "dft", "known_error": "In our tests on 74 crystals, none a known magnet or with a U, 83 quadrupole couplings lay typically 10% from the measured ones, but small ones can be far off, and in four salts with nearly degenerate d orbitals Fe's Mössbauer splittings were mostly 1.6 to 3 times too large."}, "notes": ["The gradients are for atoms at rest. Vzz is the tensor's principal value of largest size. A coupling is the size of eQVzz/h, for the isotope's tabulated quadrupole moment Q (Stone, IAEA, INDC(NDS)-0833, 2021). A site's number counts its element's sites in the structure's order.", "Spin–orbit coupling is left out, which can move the gradients at and beside Pt. In our tests it moved some heavy elements' by next to nothing, and Bi's in Bi₂Se₃ by over half.", "The gradients are those of the magnetic state, whose order, uneven filling of the orbitals or slight distortion can give a site a gradient or an asymmetry that the structure's symmetry forbids. Where it makes a site's atoms differ, the largest is given. An NQR line leaves out the hyperfine field of that order, which would split it.", "The remaining notes are on the crystal's structure and ground state.", "In our tests on ten oxides and oxychlorides of divalent Cu, the gap in r²SCAN with a U missed measured ones by 0.4 eV on average, and was from 1.0 too narrow to 0.4 too wide.", "r²SCAN+U can choose the wrong magnetic order, or give one to a crystal that really has none.", "Where Cu is beyond divalent, the gap and the moments can be false: r²SCAN with a U gave both to LaCuO₃, whose films are paramagnetic metals (Wang et al., arXiv:2504.07369, 2025)."], "caution": "Some of these results are doubtful; see the notes after them.", "structure": {"cell": {"a": 7.115, "b": 9.944, "c": 3.138}, "sites": [["Cu", "2a", 0, 0, 0], ["Pd", "2b", 0.5, 0, 0], ["Pt", "4f", 0.25, 0.25, 0.5], ["O", "4j", 0, 0.1455, 0.5], ["O", "8p", 0.2075, 0.3709, 0]], "relaxed_in": "r²SCAN+U (U = 3 eV on Cu)", "starting_structure": "a calculated one from the Open Quantum Materials Database"}, "values": {"sites": {"Cu": {"Vzz_1e21_V_per_m2": -22.5, "asymmetry": 0.09, "Vzz_axis": "along a", "isotope": "63Cu", "quadrupole_coupling_size_MHz": 120, "highest_NQR_line_MHz": 59.9}, "Pd": {"Vzz_1e21_V_per_m2": null}, "Pt": {"Vzz_1e21_V_per_m2": null}, "O1": {"Vzz_1e21_V_per_m2": -9.69, "asymmetry": 0.58, "isotope": "17O", "quadrupole_coupling_size_MHz": 6.0, "highest_NQR_line_MHz": 1.7}, "O2": {"Vzz_1e21_V_per_m2": -11.8, "asymmetry": 0.26, "isotope": "17O", "quadrupole_coupling_size_MHz": 7.33, "highest_NQR_line_MHz": 2.17}}}, "ground_state": {"method": "r²SCAN+U", "program": "dft", "energy_above_hull_meV_per_atom": 0, "magnetic_order": "antiferromagnetic"}, "notes_on_the_results": {"notes": ["In 10²¹ V/m², Vzz comes out as −5.4 (asymmetry 0.38) at Pd and −6.79 (asymmetry 0.11) at Pt. That isn't given as a value, since it's what is left of large parts that cancel, on which our codes have disagreed.", "By Löwdin's projections, Cu's d orbitals hold 9.29 electrons, and dxy + dx²−y² − (dxz + dyz)/2 − dz² is −0.66, with z along the axis of Vzz. These counts move charge from anions to cations, so they compare only between sites with like neighbours, and to about 0.03 electron. A positive imbalance makes Vzz more positive, but uneven p orbitals, which aren't counted, often outweigh it.", "The remaining notes are on the crystal's structure and ground state.", "The electrons with a U may settle in several states, and this is the lowest that a search found in this cell."]}, "run_times": {"this_property": ["r²SCAN+U single point with electric field gradients (20 atoms, 384 k-points, spin-polarised): 30 s on 16 vCPUs (AMD EPYC).", "r²SCAN+U single point (20 atoms, 384 k-points, spin-polarised): 39 s on 16 vCPUs (AMD EPYC).", "Together these used 18 vCPU-minutes."]}}